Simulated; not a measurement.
{"formula": "Ba4TiN4", "space_group": "P-1", "property": "point defect", "of": {"defect": "Si on N's site", "site": ["N", "2i", 0.0755, 0.6388, 0.1373]}, "method": {"name": "HSE06 supercell at one k-point, with the atoms held where r²SCAN left them after a search in PBEsol, and corrected for its size", "program": "VASP 6.6.1, with our DFT code for the band gap and the permittivities, and pydefect 0.10.1 for the correction"}, "notes": ["Only the nearest neighbours are listed, so longer bonds may be left out.", "The remaining notes are on the crystal's structure and ground state.", "The gap in r²SCAN is typically 20 to 30% too narrow, by our tests."], "structure": {"cell": {"a": 6.716, "b": 6.79, "c": 9.646, "alpha": 72.2, "beta": 79.42, "gamma": 66}, "sites": [["Ba", "2i", 0.2114, 0.005, 0.0617], ["Ba", "2i", 0.2471, 0.7304, 0.4604], ["Ba", "2i", 0.2697, 0.0766, 0.6542], ["Ba", "2i", 0.2914, 0.5245, 0.8797], ["Ti", "2i", 0.2312, 0.3381, 0.2562], ["N", "2i", 0.035, 0.1746, 0.3177], ["N", "2i", 0.0755, 0.6388, 0.1373], ["N", "2i", 0.4004, 0.3141, 0.4113], ["N", "2i", 0.4591, 0.1807, 0.1267]], "relaxed_in": "r²SCAN", "starting_structure": "a calculated one from the Materials Project"}, "values": {"host_band_gap_eV": 1.67, "stable_charges": [2, 1, -1], "further_charges_may_be_stable": true, "transition_levels": [{"charges": "+2/+1", "above_valence_band_eV": 0.66, "below_conduction_band_eV": 1.01}, {"charges": "+1/-1", "above_valence_band_eV": 0.84, "below_conduction_band_eV": 0.84}]}, "ground_state": {"method": "r²SCAN", "program": "our DFT code", "energy_above_hull_meV_per_atom": 44, "magnetic_order": "none"}, "notes_on_the_results": {"notes": ["Charges from +3 to −1 were calculated, in a supercell of 54 atoms whose images lie 10.7 Å apart. There, at one mean-value k-point, away from Γ, VASP relaxed 18 defect structures with PBEsol, and then, with r²SCAN, the best at each charge that the defect held. A relaxation stops, often at its first step in the second functional, once it is predicted to gain under 4 meV more in the first or 8 meV in the second, and that gain is counted. One that runs out of steps may have up to 50 meV left. The size correction (after Kumagai and Oba) uses a static permittivity of 21 to 31 by axis. Of three sites it is on the one that is lowest at a charge of −1, by 0.67 and 0.91 eV in PBEsol. Its other charges were started only there, and on another site its levels may differ. Of the four sites that N has, only three were calculated.", "VASP then ran HSE06 on five of the defect's structures and on the perfect cell, with the atoms held. Those are the states that were stable in r²SCAN or might become so, and the hybrid hasn't tested any other charge. The valence-band top is the perfect cell's highest level, moved by r²SCAN's step from its k-point to the true top, and the gap of 1.7 eV is HSE06's by our DFT code.", "As the Fermi level rises through the gap, the defect's charge goes from +2 to +1, then −1. (+2/+1) lies 0.66 eV above the valence-band top and 1.01 eV below the conduction-band bottom. (+1/−1) lies 0.84 eV above the valence-band top and 0.84 eV below the conduction-band bottom. It takes more than one electron at once, but there the charge 0 lies 0.06 eV higher, so near that a negative U isn't shown.", "Counting from the valence-band top, the study from r²SCAN's energies, in the same gap, has (+3/+2) at 0.02 eV; (+2/+1) at 0.71 eV; (+1/−1) at 0.84 eV.", "At a charge of −1, it has 1 Ti at 2.48 Å and 5 Ba at 3.06 to 3.30 Å, where N had 1 Ti at 1.96 Å and 5 Ba at 2.80 to 3.19 Å. At a charge of +1, it has 1 N at 1.89 Å, where N had 1 Ti at 1.96 Å and 3 Ba at 2.80 to 2.84 Å (of which 3 Ba are now 3.19 to 3.53 Å away and 1 Ti is now 2.42 Å away), and lies 0.6 Å off the site, and one N atom has moved 0.8 Å towards the defect's site. At a charge of +2, with one unpaired electron and 53% of the atoms' spin on one Si and one N, it has 1 N at 1.79 Å, where N had 1 Ti at 1.96 Å and 3 Ba at 2.80 to 2.84 Å (of which 3 Ba are now 3.25 to 3.55 Å away and 1 Ti is now 2.45 Å away), and lies 0.7 Å off the site, and 2 N atoms have moved 0.8 to 0.9 Å off their sites."], "on_the_method": {"known_error": "Only two deep acceptors' levels were checked, which were 0.06 and 0.13 eV deeper than measured."}}, "run_times": {"this_property": ["Our DFT code, r²SCAN single point (18 atoms, 24 k-points): 18 s on 4 vCPUs (Intel Xeon).", "Our DFT code, HSE06 single point with band energies (18 atoms, 48 k-points, bands at 1 k-point): 2.6 min on 32 vCPUs (Intel Xeon).", "Our DFT code, r²SCAN single point with band energies (18 atoms, 60 k-points, bands at 4 k-points): 10 s on 16 vCPUs (Intel Xeon).", "Our DFT code, r²SCAN DFPT Γ-point phonons, permittivity and Born charges with their ground state (18 atoms, 75 k-points, further k-points of its own for the field's response): 91 s on 16 vCPUs (AMD EPYC).", "pydefect, finite-size charge corrections, 24 runs: 2 to 4 s each on 4 vCPUs, summing to 69 s.", "Its runs, timed or not, include those on the perfect crystal, and the semilocal search for the defect's structures."]}}